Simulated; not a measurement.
{"material": "amorphous Hf₀.₆B₀.₄O₁.₈ on 4H-SiC", "family": "amorphous insulators on GaN and silicon carbide", "design": {"channel": "4H-SiC", "host": "Hf", "guest": "B", "share": 0.4, "nitrogen": 0}, "what": "one periodic stack of amorphous Hf₀.₆B₀.₄O₁.₈ and 4H-SiC(0001), with two interfaces", "formula": "Hf21B14C120H24O75Si120", "method": "Quenched from the melt with the learned potential PET-MAD, and partly relaxed in r²SCAN with the channel's inner planes held. The barriers use this stack's line-up, HSE06 edges for the channel, and dielectric-dependent PBE0 edges for the vibrating glass. The channel is two mirrored halves, whose backs are capped with hydrogen and face each other across a gap.", "check_against_measurements": {"summary": "Barriers for holes were compared with 18 photoemission values from three groups, mostly of simple oxides on GaN. A change of insulator within one group's values was 0.63 eV off, against 1.03 eV for predicting no change, but among the metal oxides alone it was hardly better than predicting no change. Barriers for electrons failed the same check (1.6 eV off, no better than no change), and oxynitrides, the interface's own dipole and the other properties are unchecked.", "properties": {"barrier for holes": {"bar": "missed, with an error in a change of 0.63 eV, where 0.5 was allowed and predicting no change gives 1.03", "least_change_taken_as_resolved": "0.65 eV"}}, "failed": {"barrier for electrons": "an error in a change of 1.63 eV, against a bar of 0.50 and 1.60 for predicting no change"}}, "known_limit": "Against 12 measured cases on GaN and SiC, ten of this method's conduction edges were within about 0.8 eV, as often high as low. MgO's was about 3 eV too low, and that of an oxide of Al and Ti 1.5 eV too high. So a change in the barrier for electrons between insulators was no better than predicting none.", "caveats": ["By our own rule, a cell is partly crystallised if its cations' strongest Bragg peak is over half a perfect crystal's. Glassy ones have 0.15 to 0.4 of it, and some lie between.", "The hybrid's gaps of these glasses can miss those of real films by about 2 eV either way. Silica's is 9.9 eV against a measured 8.9 (Afanas'ev and Stesmans, 2000), and MgO's barriers on GaN are 2.3 eV for holes and 0.1 for electrons, against a measured 1.2 and 2.8 (Supardan and colleagues, 2019)."], "against_photoemission": "This very pair wasn't compared. In the check's HfO₂ on 4H-SiC, the insulator's conduction edge over the channel's valence edge is 0.23 eV above one group's measured value, and the barrier for holes is 0.57 eV above one group's measured value. This design may miss by another amount.", "quench_ps": 13.8, "partly_crystallised": false, "strongest_bragg_peak_of_the_cations": 0.247, "barriers_ev": {"electrons": 1.632, "holes": 2.242}, "r2scan_gap_at_one_k_point_ev": 2.235, "largest_force_left_ev_angstrom": 0.106, "structure_from_learned_potential": {"lattice_angstrom": [[9.228, 5.328, 0.0], [-9.228, 5.328, 0.0], [0.0, 0.0, 45.97]], "sites_fractional": [["Si", 0.9947, 0.499, 0.5965], ["Si", 0.1641, 0.8369, 0.5952], ["Si", 0.9968, 0.9996, 0.5946], ["Si", 0.1626, 0.3363, 0.5973], ["Si", 0.3297, 0.6705, 0.5964], ["Si", 0.3288, 0.17, 0.5969], ["Si", 0.4967, 0.503, 0.5985], ["Si", 0.6607, 0.8327, 0.5975], ["Si", 0.4974, 0.0039, 0.5959], ["Si", 0.6633, 0.3351, 0.5964], ["Si", 0.8361, 0.6768, 0.5965], ["Si", 0.8292, 0.1663, 0.5963], ["C", 0.1624, 0.6666, 0.5828], ["C", 0.3311, 0.0045, 0.5822], ["C", 0.1626, 0.1701, 0.5829], ["C", 0.3306, 0.5027, 0.5835], ["C", 0.4966, 0.8348, 0.5828], ["C", 0.4971, 0.3368, 0.5835], ["C", 0.6639, 0.6675, 0.5837], ["C", 0.8281, 0.999, 0.583], ["C", 0.6647, 0.1691, 0.5822], ["C", 0.8313, 0.5047, 0.5836], ["C", 0.9996, 0.8362, 0.5808], ["C", 0.997, 0.3339, 0.5827], ["Si", 0.1659, 0.6663, 0.5415], ["Si", 0.3331, 0.0012, 0.5415], ["Si", 0.1661, 0.1676, 0.5416], ["Si", 0.333, 0.5004, 0.542], ["Si", 0.4994, 0.8333, 0.5416], ["Si", 0.4995, 0.3341, 0.542], ["Si", 0.6659, 0.6664, 0.5421], ["Si", 0.8318, 0.9995, 0.5417], ["Si", 0.6662, 0.167, 0.5414], ["Si", 0.8331, 0.5011, 0.5419], ["Si", 0.9999, 0.8335, 0.5407], ["Si", 0.9997, 0.3333, 0.5416], ["C", 0.1667, 0.5, 0.5278], ["C", 0.3333, 0.8333, 0.5278], ["C", 0.1667, 1.0, 0.5278], ["C", 0.3333, 0.3333, 0.5278], ["C", 0.5, 0.6667, 0.5278], ["C", 0.5, 0.1667, 0.5278], ["C", 0.6667, 0.5, 0.5278], ["C", 0.8333, 0.8333, 0.5278], ["C", 0.6667, 1.0, 0.5278], ["C", 0.8333, 0.3333, 0.5278], ["C", 0.0, 0.6667, 0.5278], ["C", 0.0, 0.1667, 0.5278], ["Si", 0.1667, 0.5, 0.4866], ["Si", 0.3333, 0.8333, 0.4866], ["Si", 0.1667, 1.0, 0.4866], ["Si", 0.3333, 0.3333, 0.4866], ["Si", 0.5, 0.6667, 0.4866], ["Si", 0.5, 0.1667, 0.4866], ["Si", 0.6667, 0.5, 0.4866], ["Si", 0.8333, 0.8333, 0.4866], ["Si", 0.6667, 1.0, 0.4866], ["Si", 0.8333, 0.3333, 0.4866], ["Si", 0.0, 0.6667, 0.4866], ["Si", 0.0, 0.1667, 0.4866], ["C", 0.1667, 0.6667, 0.4729], ["C", 0.3333, 0.0, 0.4729], ["C", 0.1667, 0.1667, 0.4729], ["C", 0.3333, 0.5, 0.4729], ["C", 0.5, 0.8333, 0.4729], ["C", 0.5, 0.3333, 0.4729], ["C", 0.6667, 0.6667, 0.4729], ["C", 0.8333, 0.0, 0.4729], ["C", 0.6667, 0.1667, 0.4729], ["C", 0.8333, 0.5, 0.4729], ["C", 0.0, 0.8333, 0.4729], ["C", 0.0, 0.3333, 0.4729], ["Si", 0.1667, 0.6667, 0.4318], ["Si", 0.3333, 0.0, 0.4318], ["Si", 0.1667, 0.1667, 0.4318], ["Si", 0.3333, 0.5, 0.4318], ["Si", 0.5, 0.8333, 0.4318], ["Si", 0.5, 0.3333, 0.4318], ["Si", 0.6667, 0.6667, 0.4318], ["Si", 0.8333, 0.0, 0.4318], ["Si", 0.6667, 0.1667, 0.4318], ["Si", 0.8333, 0.5, 0.4318], ["Si", 0.0, 0.8333, 0.4318], ["Si", 0.0, 0.3333, 0.4318], ["C", 1.0, 0.5, 0.4182], ["C", 0.1667, 0.8333, 0.4182], ["C", 0.0, 0.0, 0.4182], ["C", 0.1667, 0.3333, 0.4182], ["C", 0.3333, 0.6667, 0.4182], ["C", 0.3333, 0.1667, 0.4182], ["C", 0.5, 0.5, 0.4182], ["C", 0.6667, 0.8333, 0.4182], ["C", 0.5, 1.0, 0.4182], ["C", 0.6667, 0.3333, 0.4182], ["C", 0.8333, 0.6667, 0.4182], ["C", 0.8333, 0.1667, 0.4182], ["Si", 1.0, 0.5, 0.377], ["Si", 0.1667, 0.8333, 0.377], ["Si", 0.0, 0.0, 0.377], ["Si", 0.1667, 0.3333, 0.377], ["Si", 0.3333, 0.6667, 0.377], ["Si", 0.3333, 0.1667, 0.377], ["Si", 0.5, 0.5, 0.377], ["Si", 0.6667, 0.8333, 0.377], ["Si", 0.5, 1.0, 0.377], ["Si", 0.6667, 0.3333, 0.377], ["Si", 0.8333, 0.6667, 0.377], ["Si", 0.8333, 0.1667, 0.377], ["C", 0.1667, 0.6667, 0.3633], ["C", 0.3333, 0.0, 0.3633], ["C", 0.1667, 0.1667, 0.3633], ["C", 0.3333, 0.5, 0.3633], ["C", 0.5, 0.8333, 0.3633], ["C", 0.5, 0.3333, 0.3633], ["C", 0.6667, 0.6667, 0.3633], ["C", 0.8333, 0.0, 0.3633], ["C", 0.6667, 0.1667, 0.3633], ["C", 0.8333, 0.5, 0.3633], ["C", 0.0, 0.8333, 0.3633], ["C", 0.0, 0.3333, 0.3633], ["H", 0.1667, 0.6667, 0.3401], ["H", 0.3333, 0.0, 0.3401], ["H", 0.1667, 0.1667, 0.3401], ["H", 0.3333, 0.5, 0.3401], ["H", 0.5, 0.8333, 0.3401], ["H", 0.5, 0.3333, 0.3401], ["H", 0.6667, 0.6667, 0.3401], ["H", 0.8333, 0.0, 0.3401], ["H", 0.6667, 0.1667, 0.3401], ["H", 0.8333, 0.5, 0.3401], ["H", 0.0, 0.8333, 0.3401], ["H", 0.0, 0.3333, 0.3401], ["Si", 0.0017, 0.5017, 1.0], ["Si", 0.1691, 0.833, 0.0008], ["Si", 0.0038, 0.0001, 0.0002], ["Si", 0.1639, 0.3321, 0.0005], ["Si", 0.334, 0.6673, 1.0], ["Si", 0.3343, 0.1753, 0.999], ["Si", 0.5042, 0.5018, 0.0001], ["Si", 0.6676, 0.8347, 0.0018], ["Si", 0.5025, 0.0014, 0.0004], ["Si", 0.6673, 0.3372, 0.9999], ["Si", 0.8408, 0.6701, 0.9999], ["Si", 0.8305, 0.1633, 0.0003], ["C", 0.1688, 0.6664, 0.0141], ["C", 0.3363, 0.0048, 0.012], ["C", 0.1664, 0.1676, 0.0141], ["C", 0.3346, 0.5002, 0.013], ["C", 0.4999, 0.8334, 0.0144], ["C", 0.5016, 0.3361, 0.014], ["C", 0.6712, 0.6692, 0.0131], ["C", 0.8356, 0.9999, 0.014], ["C", 0.6672, 0.1692, 0.0136], ["C", 0.8357, 0.5021, 0.0136], ["C", 0.0029, 0.8344, 0.0144], ["C", 0.997, 0.332, 0.0131], ["Si", 0.167, 0.6665, 0.0549], ["Si", 0.3342, 0.0013, 0.0542], ["Si", 0.1667, 0.1668, 0.0548], ["Si", 0.3336, 0.4999, 0.0545], ["Si", 0.4996, 0.8332, 0.0552], ["Si", 0.4999, 0.3336, 0.0548], ["Si", 0.6676, 0.6672, 0.0548], ["Si", 0.834, 0.0001, 0.055], ["Si", 0.6667, 0.1674, 0.0548], ["Si", 0.8338, 0.5005, 0.0547], ["Si", 0.0002, 0.8333, 0.055], ["Si", 0.9989, 0.3328, 0.0546], ["C", 0.1667, 0.5, 0.0683], ["C", 0.3333, 0.8333, 0.0683], ["C", 0.1667, 1.0, 0.0683], ["C", 0.3333, 0.3333, 0.0683], ["C", 0.5, 0.6667, 0.0683], ["C", 0.5, 0.1667, 0.0683], ["C", 0.6667, 0.5, 0.0683], ["C", 0.8333, 0.8333, 0.0683], ["C", 0.6667, 1.0, 0.0683], ["C", 0.8333, 0.3333, 0.0683], ["C", 0.0, 0.6667, 0.0683], ["C", 0.0, 0.1667, 0.0683], ["Si", 0.1667, 0.5, 0.1095], ["Si", 0.3333, 0.8333, 0.1095], ["Si", 0.1667, 1.0, 0.1095], ["Si", 0.3333, 0.3333, 0.1095], ["Si", 0.5, 0.6667, 0.1095], ["Si", 0.5, 0.1667, 0.1095], ["Si", 0.6667, 0.5, 0.1095], ["Si", 0.8333, 0.8333, 0.1095], ["Si", 0.6667, 1.0, 0.1095], ["Si", 0.8333, 0.3333, 0.1095], ["Si", 0.0, 0.6667, 0.1095], ["Si", 0.0, 0.1667, 0.1095], ["C", 0.1667, 0.6667, 0.1233], ["C", 0.3333, 0.0, 0.1233], ["C", 0.1667, 0.1667, 0.1233], ["C", 0.3333, 0.5, 0.1233], ["C", 0.5, 0.8333, 0.1233], ["C", 0.5, 0.3333, 0.1233], ["C", 0.6667, 0.6667, 0.1233], ["C", 0.8333, 0.0, 0.1233], ["C", 0.6667, 0.1667, 0.1233], ["C", 0.8333, 0.5, 0.1233], ["C", 0.0, 0.8333, 0.1233], ["C", 0.0, 0.3333, 0.1233], ["Si", 0.1667, 0.6667, 0.1643], ["Si", 0.3333, 0.0, 0.1643], ["Si", 0.1667, 0.1667, 0.1643], ["Si", 0.3333, 0.5, 0.1643], ["Si", 0.5, 0.8333, 0.1643], ["Si", 0.5, 0.3333, 0.1643], ["Si", 0.6667, 0.6667, 0.1643], ["Si", 0.8333, 0.0, 0.1643], ["Si", 0.6667, 0.1667, 0.1643], ["Si", 0.8333, 0.5, 0.1643], ["Si", 0.0, 0.8333, 0.1643], ["Si", 0.0, 0.3333, 0.1643], ["C", 1.0, 0.5, 0.1779], ["C", 0.1667, 0.8333, 0.1779], ["C", 0.0, 0.0, 0.1779], ["C", 0.1667, 0.3333, 0.1779], ["C", 0.3333, 0.6667, 0.1779], ["C", 0.3333, 0.1667, 0.1779], ["C", 0.5, 0.5, 0.1779], ["C", 0.6667, 0.8333, 0.1779], ["C", 0.5, 1.0, 0.1779], ["C", 0.6667, 0.3333, 0.1779], ["C", 0.8333, 0.6667, 0.1779], ["C", 0.8333, 0.1667, 0.1779], ["Si", 1.0, 0.5, 0.2191], ["Si", 0.1667, 0.8333, 0.2191], ["Si", 0.0, 0.0, 0.2191], ["Si", 0.1667, 0.3333, 0.2191], ["Si", 0.3333, 0.6667, 0.2191], ["Si", 0.3333, 0.1667, 0.2191], ["Si", 0.5, 0.5, 0.2191], ["Si", 0.6667, 0.8333, 0.2191], ["Si", 0.5, 1.0, 0.2191], ["Si", 0.6667, 0.3333, 0.2191], ["Si", 0.8333, 0.6667, 0.2191], ["Si", 0.8333, 0.1667, 0.2191], ["C", 0.1667, 0.6667, 0.2328], ["C", 0.3333, 0.0, 0.2328], ["C", 0.1667, 0.1667, 0.2328], ["C", 0.3333, 0.5, 0.2328], ["C", 0.5, 0.8333, 0.2328], ["C", 0.5, 0.3333, 0.2328], ["C", 0.6667, 0.6667, 0.2328], ["C", 0.8333, 0.0, 0.2328], ["C", 0.6667, 0.1667, 0.2328], ["C", 0.8333, 0.5, 0.2328], ["C", 0.0, 0.8333, 0.2328], ["C", 0.0, 0.3333, 0.2328], ["H", 0.1667, 0.6667, 0.2561], ["H", 0.3333, 0.0, 0.2561], ["H", 0.1667, 0.1667, 0.2561], ["H", 0.3333, 0.5, 0.2561], ["H", 0.5, 0.8333, 0.2561], ["H", 0.5, 0.3333, 0.2561], ["H", 0.6667, 0.6667, 0.2561], ["H", 0.8333, 0.0, 0.2561], ["H", 0.6667, 0.1667, 0.2561], ["H", 0.8333, 0.5, 0.2561], ["H", 0.0, 0.8333, 0.2561], ["H", 0.0, 0.3333, 0.2561], ["Hf", 0.7378, 0.8012, 0.8873], ["O", 0.528, 0.6362, 0.8225], ["O", 0.6705, 0.3346, 0.6317], ["O", 0.6806, 0.1539, 0.6899], ["Hf", 0.4927, 0.6534, 0.9353], ["O", 0.4833, 0.5056, 0.6346], ["O", 0.6915, 0.8001, 0.7659], ["O", 0.8404, 0.145, 0.837], ["Hf", 0.7207, 0.5106, 0.9358], ["Hf", 0.1573, 0.5197, 0.6603], ["Hf", 0.4264, 0.7555, 0.8145], ["O", 0.8156, 0.0114, 0.8791], ["O", 0.4502, 0.8219, 0.6825], ["B", 0.9626, 0.333, 0.715], ["B", 0.6358, 0.4651, 0.6814], ["O", 0.3024, 0.4931, 0.9209], ["O", 0.3131, 0.5828, 0.7838], ["O", 0.8564, 0.9671, 0.8108], ["Hf", 0.327, 0.8838, 0.658], ["O", 0.4484, 0.0112, 0.7355], ["O", 0.9105, 0.9528, 0.7391], ["O", 0.7936, 0.1177, 0.965], ["O", 0.5712, 0.8042, 0.9064], ["O", 0.7566, 0.634, 0.7476], ["B", 0.6642, 0.6718, 0.8236], ["O", 0.6188, 0.5912, 0.9121], ["O", 0.2083, 0.0544, 0.9174], ["O", 0.3259, 0.7352, 0.8511], ["O", 0.1502, 0.2979, 0.854], ["O", 0.5351, 0.9948, 0.9648], ["O", 0.8537, 0.6744, 0.9635], ["O", 0.1863, 0.7384, 0.7323], ["Hf", 0.2101, 0.8048, 0.8698], ["O", 0.1682, 0.3504, 0.634], ["O", 0.3362, 0.6662, 0.9638], ["O", 0.2881, 0.4044, 0.7451], ["O", 0.489, 0.0003, 0.631], ["O", 0.3275, 0.512, 0.6786], ["O", 0.0372, 0.7404, 0.8472], ["Hf", 0.7876, 0.4698, 0.7297], ["Hf", 0.8326, 0.7855, 0.7076], ["B", 0.7276, 0.6955, 0.7703], ["B", 0.7774, 0.9306, 0.7507], ["O", 0.7536, 0.4456, 0.6861], ["O", 0.8264, 0.1713, 0.6317], ["O", 0.0103, 0.4294, 0.9043], ["Hf", 0.0554, 0.8733, 0.9373], ["O", 0.3303, 0.2048, 0.9646], ["O", 0.156, 0.7343, 0.9113], ["O", 0.0111, 0.5075, 0.9646], ["Hf", 0.149, 0.5625, 0.9321], ["O", 0.1489, 0.6855, 0.6819], ["O", 0.3488, 0.0301, 0.6843], ["B", 0.7608, 0.004, 0.8225], ["O", 0.9183, 0.3944, 0.7357], ["O", 0.9591, 0.6795, 0.7132], ["O", 0.0888, 0.2156, 0.9035], ["Hf", 0.4104, 0.1723, 0.7159], ["O", 0.6572, 0.6028, 0.6847], ["B", 0.8669, 0.3613, 0.8977], ["Hf", 0.79, 0.2929, 0.6584], ["O", 0.5903, 0.324, 0.7368], ["O", 0.1649, 0.8389, 0.6304], ["O", 0.6733, 0.8323, 0.6998], ["O", 0.2516, 0.0829, 0.7476], ["O", 0.7214, 0.0158, 0.7465], ["O", 0.9801, 0.3832, 0.6858], ["Hf", 0.5309, 0.6959, 0.6661], ["O", 0.6446, 0.817, 0.6329], ["O", 0.1055, 0.0263, 0.8325], ["O", 0.319, 0.1843, 0.632], ["O", 0.7566, 0.7287, 0.8472], ["O", 0.0999, 0.2149, 0.7814], ["Hf", 0.2514, 0.8947, 0.7613], ["O", 0.8029, 0.2323, 0.8826], ["O", 0.3513, 0.863, 0.793], ["O", 0.3207, 0.6751, 0.6331], ["B", 0.9356, 0.8521, 0.6445], ["O", 0.9905, 0.9806, 0.6299], ["Hf", 0.0468, 0.1632, 0.8211], ["O", 0.3043, 0.2424, 0.8842], ["B", 0.2991, 0.4929, 0.7646], ["O", 0.9931, 0.2298, 0.7206], ["O", 0.666, 0.3546, 0.9649], ["O", 0.0125, 0.9918, 0.9647], ["B", 0.0982, 0.7017, 0.7089], ["O", 0.5019, 0.3465, 0.6813], ["B", 0.6625, 0.9934, 0.9617], ["Hf", 0.3174, 0.3197, 0.6614], ["O", 0.7866, 0.4224, 0.9071], ["O", 0.656, 0.8553, 0.9649], ["B", 0.2769, 0.1014, 0.8906], ["O", 0.1646, 0.8242, 0.9658], ["O", 0.7447, 0.663, 0.7991], ["O", 0.5248, 0.5192, 0.9644], ["O", 0.9887, 0.4808, 0.6326], ["B", 0.1729, 0.2519, 0.8793], ["Hf", 0.5888, 0.9772, 0.7122], ["Hf", 0.1249, 0.1796, 0.7399], ["O", 0.3114, 0.0189, 0.8746], ["B", 0.8214, 0.1318, 0.8683], ["O", 0.6185, 0.9296, 0.8234], ["Hf", 0.2405, 0.2743, 0.9337], ["Hf", 0.9693, 0.8304, 0.8187], ["O", 0.9493, 0.8655, 0.6739], ["O", 0.243, 0.2149, 0.7004], ["O", 0.896, 0.8003, 0.9089], ["O", 0.8584, 0.7153, 0.6318], ["O", 0.1517, 0.3288, 0.9651], ["O", 0.0633, 0.8304, 0.7831]]}, "structure_after_r2scan": {"lattice_angstrom": [[9.228, 5.328, 0.0], [-9.228, 5.328, 0.0], [0.0, 0.0, 45.97]], "sites_fractional": [["Si", 0.9976, 0.4967, 0.5963], ["Si", 0.1669, 0.8347, 0.5951], ["Si", 0.9985, 0.9971, 0.5945], ["Si", 0.1656, 0.3333, 0.5968], ["Si", 0.3319, 0.668, 0.5958], ["Si", 0.3314, 0.1673, 0.5964], ["Si", 0.4997, 0.5003, 0.5979], ["Si", 0.6628, 0.8302, 0.5969], ["Si", 0.4997, 0.0013, 0.5953], ["Si", 0.6664, 0.3327, 0.5964], ["Si", 0.8382, 0.6741, 0.5959], ["Si", 0.8317, 0.164, 0.5956], ["C", 0.1643, 0.6647, 0.5826], ["C", 0.3333, 0.0023, 0.5821], ["C", 0.1645, 0.1672, 0.5828], ["C", 0.3332, 0.5005, 0.5834], ["C", 0.4987, 0.8328, 0.5825], ["C", 0.4999, 0.3344, 0.5834], ["C", 0.6662, 0.6654, 0.5833], ["C", 0.8303, 0.9969, 0.5828], ["C", 0.6667, 0.167, 0.582], ["C", 0.8337, 0.5026, 0.5836], ["C", 0.0021, 0.8344, 0.5807], ["C", 0.9997, 0.3319, 0.5826], ["Si", 0.166, 0.6659, 0.5415], ["Si", 0.3333, 0.0008, 0.5414], ["Si", 0.1662, 0.1669, 0.5415], ["Si", 0.3334, 0.5, 0.5418], ["Si", 0.4998, 0.833, 0.5415], ["Si", 0.5001, 0.3337, 0.5419], ["Si", 0.6662, 0.666, 0.5419], ["Si", 0.8322, 0.9991, 0.5415], ["Si", 0.6664, 0.1666, 0.5414], ["Si", 0.8335, 0.5007, 0.5418], ["Si", 0.0005, 0.8333, 0.5407], ["Si", 0.0003, 0.3331, 0.5415], ["C", 0.1667, 0.5, 0.5278], ["C", 0.3333, 0.8333, 0.5278], ["C", 0.1667, 1.0, 0.5278], ["C", 0.3333, 0.3333, 0.5278], ["C", 0.5, 0.6667, 0.5278], ["C", 0.5, 0.1667, 0.5278], ["C", 0.6667, 0.5, 0.5278], ["C", 0.8333, 0.8333, 0.5278], ["C", 0.6667, 1.0, 0.5278], ["C", 0.8333, 0.3333, 0.5278], ["C", 0.0, 0.6667, 0.5278], ["C", 0.0, 0.1667, 0.5278], ["Si", 0.1667, 0.5, 0.4866], ["Si", 0.3333, 0.8333, 0.4866], ["Si", 0.1667, 1.0, 0.4866], ["Si", 0.3333, 0.3333, 0.4866], ["Si", 0.5, 0.6667, 0.4866], ["Si", 0.5, 0.1667, 0.4866], ["Si", 0.6667, 0.5, 0.4866], ["Si", 0.8333, 0.8333, 0.4866], ["Si", 0.6667, 1.0, 0.4866], ["Si", 0.8333, 0.3333, 0.4866], ["Si", 0.0, 0.6667, 0.4866], ["Si", 0.0, 0.1667, 0.4866], ["C", 0.1667, 0.6667, 0.4729], ["C", 0.3333, 0.0, 0.4729], ["C", 0.1667, 0.1667, 0.4729], ["C", 0.3333, 0.5, 0.4729], ["C", 0.5, 0.8333, 0.4729], ["C", 0.5, 0.3333, 0.4729], ["C", 0.6667, 0.6667, 0.4729], ["C", 0.8333, 0.0, 0.4729], ["C", 0.6667, 0.1667, 0.4729], ["C", 0.8333, 0.5, 0.4729], ["C", 0.0, 0.8333, 0.4729], ["C", 0.0, 0.3333, 0.4729], ["Si", 0.1667, 0.6667, 0.4318], ["Si", 0.3333, 0.0, 0.4318], ["Si", 0.1667, 0.1667, 0.4318], ["Si", 0.3333, 0.5, 0.4318], ["Si", 0.5, 0.8333, 0.4318], ["Si", 0.5, 0.3333, 0.4318], ["Si", 0.6667, 0.6667, 0.4318], ["Si", 0.8333, 0.0, 0.4318], ["Si", 0.6667, 0.1667, 0.4318], ["Si", 0.8333, 0.5, 0.4318], ["Si", 0.0, 0.8333, 0.4318], ["Si", 0.0, 0.3333, 0.4318], ["C", 1.0, 0.5, 0.4182], ["C", 0.1667, 0.8333, 0.4182], ["C", 0.0, 0.0, 0.4182], ["C", 0.1667, 0.3333, 0.4182], ["C", 0.3333, 0.6667, 0.4182], ["C", 0.3333, 0.1667, 0.4182], ["C", 0.5, 0.5, 0.4182], ["C", 0.6667, 0.8333, 0.4182], ["C", 0.5, 1.0, 0.4182], ["C", 0.6667, 0.3333, 0.4182], ["C", 0.8333, 0.6667, 0.4182], ["C", 0.8333, 0.1667, 0.4182], ["Si", 1.0, 0.5, 0.377], ["Si", 0.1667, 0.8333, 0.377], ["Si", 0.0, 0.0, 0.377], ["Si", 0.1667, 0.3333, 0.377], ["Si", 0.3333, 0.6667, 0.377], ["Si", 0.3333, 0.1667, 0.377], ["Si", 0.5, 0.5, 0.377], ["Si", 0.6667, 0.8333, 0.377], ["Si", 0.5, 1.0, 0.377], ["Si", 0.6667, 0.3333, 0.377], ["Si", 0.8333, 0.6667, 0.377], ["Si", 0.8333, 0.1667, 0.377], ["C", 0.1667, 0.6667, 0.3633], ["C", 0.3333, 0.0, 0.3633], ["C", 0.1667, 0.1667, 0.3633], ["C", 0.3333, 0.5, 0.3633], ["C", 0.5, 0.8333, 0.3633], ["C", 0.5, 0.3333, 0.3633], ["C", 0.6667, 0.6667, 0.3633], ["C", 0.8333, 0.0, 0.3633], ["C", 0.6667, 0.1667, 0.3633], ["C", 0.8333, 0.5, 0.3633], ["C", 0.0, 0.8333, 0.3633], ["C", 0.0, 0.3333, 0.3633], ["H", 0.1667, 0.6667, 0.3401], ["H", 0.3333, 0.0, 0.3401], ["H", 0.1667, 0.1667, 0.3401], ["H", 0.3333, 0.5, 0.3401], ["H", 0.5, 0.8333, 0.3401], ["H", 0.5, 0.3333, 0.3401], ["H", 0.6667, 0.6667, 0.3401], ["H", 0.8333, 0.0, 0.3401], ["H", 0.6667, 0.1667, 0.3401], ["H", 0.8333, 0.5, 0.3401], ["H", 0.0, 0.8333, 0.3401], ["H", 0.0, 0.3333, 0.3401], ["Si", 0.9983, 0.5004, 0.9996], ["Si", 0.1689, 0.8311, 0.0002], ["Si", 0.0025, 0.0019, 0.0001], ["Si", 0.1619, 0.3305, 0.0005], ["Si", 0.3339, 0.6626, 0.9992], ["Si", 0.3344, 0.172, 0.9987], ["Si", 0.5024, 0.4996, 0.0012], ["Si", 0.6661, 0.8325, 0.0011], ["Si", 0.5018, 0.9991, 0.9999], ["Si", 0.6668, 0.3357, 0.9998], ["Si", 0.8356, 0.6663, 0.0008], ["Si", 0.829, 0.1623, 1.0], ["C", 0.1683, 0.6647, 0.0133], ["C", 0.3353, 0.002, 0.0117], ["C", 0.1665, 0.1669, 0.0138], ["C", 0.3321, 0.4968, 0.0135], ["C", 0.4983, 0.8306, 0.0139], ["C", 0.5003, 0.3328, 0.014], ["C", 0.6693, 0.6686, 0.0138], ["C", 0.8345, 0.9989, 0.0137], ["C", 0.666, 0.1675, 0.0135], ["C", 0.834, 0.5005, 0.0141], ["C", 0.0022, 0.8345, 0.0135], ["C", 0.9956, 0.3313, 0.0129], ["Si", 0.1671, 0.6661, 0.0545], ["Si", 0.3342, 0.0008, 0.0541], ["Si", 0.1667, 0.1667, 0.0548], ["Si", 0.3328, 0.4992, 0.0547], ["Si", 0.4991, 0.8323, 0.0548], ["Si", 0.4997, 0.3327, 0.0548], ["Si", 0.6674, 0.6674, 0.055], ["Si", 0.8338, 0.9998, 0.0549], ["Si", 0.6665, 0.1671, 0.0546], ["Si", 0.8335, 0.4999, 0.0549], ["Si", 0.0003, 0.8336, 0.0548], ["Si", 0.9984, 0.3326, 0.0545], ["C", 0.1667, 0.5, 0.0683], ["C", 0.3333, 0.8333, 0.0683], ["C", 0.1667, 1.0, 0.0683], ["C", 0.3333, 0.3333, 0.0683], ["C", 0.5, 0.6667, 0.0683], ["C", 0.5, 0.1667, 0.0683], ["C", 0.6667, 0.5, 0.0683], ["C", 0.8333, 0.8333, 0.0683], ["C", 0.6667, 1.0, 0.0683], ["C", 0.8333, 0.3333, 0.0683], ["C", 0.0, 0.6667, 0.0683], ["C", 0.0, 0.1667, 0.0683], ["Si", 0.1667, 0.5, 0.1095], ["Si", 0.3333, 0.8333, 0.1095], ["Si", 0.1667, 1.0, 0.1095], ["Si", 0.3333, 0.3333, 0.1095], ["Si", 0.5, 0.6667, 0.1095], ["Si", 0.5, 0.1667, 0.1095], ["Si", 0.6667, 0.5, 0.1095], ["Si", 0.8333, 0.8333, 0.1095], ["Si", 0.6667, 1.0, 0.1095], ["Si", 0.8333, 0.3333, 0.1095], ["Si", 0.0, 0.6667, 0.1095], ["Si", 0.0, 0.1667, 0.1095], ["C", 0.1667, 0.6667, 0.1233], ["C", 0.3333, 0.0, 0.1233], ["C", 0.1667, 0.1667, 0.1233], ["C", 0.3333, 0.5, 0.1233], ["C", 0.5, 0.8333, 0.1233], ["C", 0.5, 0.3333, 0.1233], ["C", 0.6667, 0.6667, 0.1233], ["C", 0.8333, 0.0, 0.1233], ["C", 0.6667, 0.1667, 0.1233], ["C", 0.8333, 0.5, 0.1233], ["C", 0.0, 0.8333, 0.1233], ["C", 0.0, 0.3333, 0.1233], ["Si", 0.1667, 0.6667, 0.1643], ["Si", 0.3333, 0.0, 0.1643], ["Si", 0.1667, 0.1667, 0.1643], ["Si", 0.3333, 0.5, 0.1643], ["Si", 0.5, 0.8333, 0.1643], ["Si", 0.5, 0.3333, 0.1643], ["Si", 0.6667, 0.6667, 0.1643], ["Si", 0.8333, 0.0, 0.1643], ["Si", 0.6667, 0.1667, 0.1643], ["Si", 0.8333, 0.5, 0.1643], ["Si", 0.0, 0.8333, 0.1643], ["Si", 0.0, 0.3333, 0.1643], ["C", 1.0, 0.5, 0.1779], ["C", 0.1667, 0.8333, 0.1779], ["C", 0.0, 0.0, 0.1779], ["C", 0.1667, 0.3333, 0.1779], ["C", 0.3333, 0.6667, 0.1779], ["C", 0.3333, 0.1667, 0.1779], ["C", 0.5, 0.5, 0.1779], ["C", 0.6667, 0.8333, 0.1779], ["C", 0.5, 1.0, 0.1779], ["C", 0.6667, 0.3333, 0.1779], ["C", 0.8333, 0.6667, 0.1779], ["C", 0.8333, 0.1667, 0.1779], ["Si", 1.0, 0.5, 0.2191], ["Si", 0.1667, 0.8333, 0.2191], ["Si", 0.0, 0.0, 0.2191], ["Si", 0.1667, 0.3333, 0.2191], ["Si", 0.3333, 0.6667, 0.2191], ["Si", 0.3333, 0.1667, 0.2191], ["Si", 0.5, 0.5, 0.2191], ["Si", 0.6667, 0.8333, 0.2191], ["Si", 0.5, 1.0, 0.2191], ["Si", 0.6667, 0.3333, 0.2191], ["Si", 0.8333, 0.6667, 0.2191], ["Si", 0.8333, 0.1667, 0.2191], ["C", 0.1667, 0.6667, 0.2328], ["C", 0.3333, 0.0, 0.2328], ["C", 0.1667, 0.1667, 0.2328], ["C", 0.3333, 0.5, 0.2328], ["C", 0.5, 0.8333, 0.2328], ["C", 0.5, 0.3333, 0.2328], ["C", 0.6667, 0.6667, 0.2328], ["C", 0.8333, 0.0, 0.2328], ["C", 0.6667, 0.1667, 0.2328], ["C", 0.8333, 0.5, 0.2328], ["C", 0.0, 0.8333, 0.2328], ["C", 0.0, 0.3333, 0.2328], ["H", 0.1667, 0.6667, 0.2561], ["H", 0.3333, 0.0, 0.2561], ["H", 0.1667, 0.1667, 0.2561], ["H", 0.3333, 0.5, 0.2561], ["H", 0.5, 0.8333, 0.2561], ["H", 0.5, 0.3333, 0.2561], ["H", 0.6667, 0.6667, 0.2561], ["H", 0.8333, 0.0, 0.2561], ["H", 0.6667, 0.1667, 0.2561], ["H", 0.8333, 0.5, 0.2561], ["H", 0.0, 0.8333, 0.2561], ["H", 0.0, 0.3333, 0.2561], ["Hf", 0.7371, 0.7362, 0.8878], ["O", 0.5535, 0.6171, 0.8192], ["O", 0.6779, 0.3307, 0.6317], ["O", 0.6956, 0.1475, 0.689], ["Hf", 0.482, 0.6145, 0.9344], ["O", 0.4897, 0.5005, 0.6341], ["O", 0.7182, 0.7951, 0.7672], ["O", 0.8813, 0.1064, 0.8458], ["Hf", 0.7521, 0.4945, 0.9328], ["Hf", 0.1665, 0.511, 0.6596], ["Hf", 0.4609, 0.7471, 0.8131], ["O", 0.839, 0.9509, 0.8855], ["O", 0.4661, 0.8191, 0.6815], ["B", 0.9786, 0.3214, 0.7142], ["B", 0.6473, 0.4576, 0.6813], ["O", 0.2989, 0.4451, 0.9215], ["O", 0.3294, 0.5697, 0.7845], ["O", 0.8892, 0.9412, 0.8144], ["Hf", 0.3342, 0.8756, 0.6573], ["O", 0.4663, 0.0027, 0.7336], ["O", 0.9286, 0.9424, 0.7383], ["O", 0.793, 0.1176, 0.9646], ["O", 0.5702, 0.7493, 0.9022], ["O", 0.7687, 0.6243, 0.7461], ["B", 0.6877, 0.6469, 0.8219], ["O", 0.6165, 0.5428, 0.9134], ["O", 0.1792, 0.0078, 0.9173], ["O", 0.3512, 0.7204, 0.8481], ["O", 0.2245, 0.2888, 0.8512], ["O", 0.5345, 0.9916, 0.9644], ["O", 0.8478, 0.6715, 0.9648], ["O", 0.2043, 0.7298, 0.7319], ["Hf", 0.2366, 0.7745, 0.8718], ["O", 0.1753, 0.3451, 0.6336], ["O", 0.3357, 0.6459, 0.9631], ["O", 0.3028, 0.3861, 0.747], ["O", 0.4927, 0.9956, 0.6305], ["O", 0.3378, 0.5062, 0.6781], ["O", 0.0638, 0.7192, 0.8494], ["Hf", 0.8026, 0.459, 0.7297], ["Hf", 0.847, 0.7754, 0.7063], ["B", 0.7518, 0.6874, 0.7699], ["B", 0.7976, 0.9221, 0.7508], ["O", 0.7659, 0.4397, 0.6864], ["O", 0.8312, 0.1669, 0.631], ["O", 0.9926, 0.3601, 0.9114], ["Hf", 0.0271, 0.8478, 0.9414], ["O", 0.3273, 0.1898, 0.9636], ["O", 0.1865, 0.6696, 0.9088], ["O", 0.9996, 0.5045, 0.964], ["Hf", 0.1426, 0.5077, 0.9348], ["O", 0.162, 0.6782, 0.6816], ["O", 0.3567, 0.0238, 0.6832], ["B", 0.7968, 0.9765, 0.8281], ["O", 0.9335, 0.3837, 0.7346], ["O", 0.9755, 0.6712, 0.7133], ["O", 0.1013, 0.19, 0.8962], ["Hf", 0.4242, 0.1623, 0.7152], ["O", 0.6699, 0.5958, 0.6834], ["B", 0.8526, 0.2912, 0.9026], ["Hf", 0.8015, 0.2911, 0.6576], ["O", 0.6056, 0.3144, 0.7361], ["O", 0.1714, 0.8366, 0.6303], ["O", 0.6902, 0.8254, 0.6986], ["O", 0.266, 0.0658, 0.7471], ["O", 0.7392, 0.0041, 0.7456], ["O", 0.9932, 0.3695, 0.6851], ["Hf", 0.5417, 0.6887, 0.6655], ["O", 0.648, 0.8121, 0.6323], ["O", 0.1441, 0.0044, 0.8322], ["O", 0.3243, 0.1804, 0.6316], ["O", 0.77, 0.6862, 0.8471], ["O", 0.1145, 0.1892, 0.7828], ["Hf", 0.2802, 0.8855, 0.7609], ["O", 0.7966, 0.1546, 0.8906], ["O", 0.3998, 0.8598, 0.7895], ["O", 0.3236, 0.6704, 0.6325], ["B", 0.945, 0.8472, 0.6439], ["O", 0.993, 0.9764, 0.6299], ["Hf", 0.0848, 0.1428, 0.8232], ["O", 0.3293, 0.2131, 0.8905], ["B", 0.3145, 0.4756, 0.7662], ["O", 0.0132, 0.2215, 0.7206], ["O", 0.6724, 0.3537, 0.9648], ["O", 0.0143, 0.0056, 0.9634], ["B", 0.114, 0.6936, 0.7088], ["O", 0.5135, 0.3395, 0.6805], ["B", 0.6625, 0.9908, 0.9614], ["Hf", 0.3271, 0.3135, 0.6613], ["O", 0.7747, 0.3608, 0.9066], ["O", 0.6582, 0.8545, 0.9641], ["B", 0.2832, 0.0651, 0.8953], ["O", 0.1627, 0.8223, 0.9648], ["O", 0.7742, 0.6489, 0.7977], ["O", 0.5232, 0.5162, 0.9664], ["O", 0.9954, 0.4771, 0.6325], ["B", 0.2162, 0.2357, 0.878], ["Hf", 0.6088, 0.9702, 0.7109], ["Hf", 0.1385, 0.1627, 0.7402], ["O", 0.3278, 0.9853, 0.8814], ["B", 0.8445, 0.075, 0.8764], ["O", 0.6548, 0.9121, 0.8268], ["Hf", 0.2051, 0.2232, 0.9349], ["Hf", 0.9992, 0.8077, 0.82], ["O", 0.9668, 0.8573, 0.6733], ["O", 0.2574, 0.2072, 0.701], ["O", 0.893, 0.7148, 0.9104], ["O", 0.8627, 0.7115, 0.6313], ["O", 0.1407, 0.3207, 0.9648], ["O", 0.0939, 0.8092, 0.7846]]}, "definitions": "The barrier for holes is the channel's valence edge less the insulator's, and that for electrons is the insulator's conduction edge less the channel's. By our own rule, the glass's valence edge passes over one filled level for every 20 anions, which in oxides usually puts it 0.2 to 0.7 eV under the highest, and with nitrogen can put it further. Its conduction edge passes over up to as many empty levels that are spread over fewer than ten atoms.", "run_times": ["r²SCAN and HSE06 on the channel's crystal (8 atoms): 8 s on 16 vCPUs (Intel Xeon).", "melt, quench and vibrations of the glass with PET-MAD, 6 runs (112 atoms): 1,293 to 2,456 s each on 4 vCPUs (AMD EPYC, Intel Xeon).", "r²SCAN relaxation of the glass in the DFT code, 6 runs (112 atoms): 254 to 1,064 s each on 16 vCPUs (AMD EPYC, Intel Xeon).", "levels of the glass in the DFT code, once with HSE06 and twice with dielectric-dependent PBE0, 6 runs (112 atoms): 406 to 943 s each on 16 vCPUs (AMD EPYC, Intel Xeon).", "melt and quench of the insulator on the channel with PET-MAD, 10 runs (278 atoms): 622 to 1,452 s each on 16 vCPUs (AMD EPYC, Intel Xeon).", "r²SCAN relaxation of the stack in the DFT code, 10 runs (374 atoms): 178 to 720 s each on 16 vCPUs (AMD EPYC, Intel Xeon)."]}